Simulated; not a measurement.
{"formula": "Li2Mn2Cl7", "space_group": "C2/m", "property": "electric field gradients and quadrupole couplings", "method": {"name": "r²SCAN+U+rVV10 (U = 1.7 eV on Mn)", "program": "dft", "known_error": "In our tests on 74 crystals, none a known magnet or with a U, 83 quadrupole couplings lay typically 10% from the measured ones, but small ones can be far off, and in four salts with nearly degenerate d orbitals Fe's Mössbauer splittings were mostly 1.6 to 3 times too large."}, "notes": ["The gradients are for atoms at rest. Vzz is the tensor's principal value of largest size. A coupling is the size of eQVzz/h, for the isotope's tabulated quadrupole moment Q (Stone, IAEA, INDC(NDS)-0833, 2021). A site's number counts its element's sites in the structure's order.", "The gradients are those of the magnetic state, whose order, uneven filling of the orbitals or slight distortion can give a site a gradient or an asymmetry that the structure's symmetry forbids. Where it makes a site's atoms differ, the largest is given. An NQR line leaves out the hyperfine field of that order, which would split it.", "The remaining notes are on the crystal's structure and ground state.", "In our tests on five chlorides and bromides, the gap in r²SCAN with a U was up to 1.5 eV too narrow.", "r²SCAN+U+rVV10 can choose the wrong magnetic order, or give one to a crystal that really has none."], "caution": "Some of these results are doubtful; see the notes after them.", "structure": {"cell": {"a": 7.473, "b": 11.383, "c": 6.312, "beta": 92.88}, "sites": [["Li", "4g", 0, 0.2791, 0], ["Mn", "4i", 0.2873, 0, 0.3692], ["Cl", "2c", 0, 0, 0.5], ["Cl", "4i", 0.4081, 0, 0.7397], ["Cl", "8j", 0.2443, 0.1876, 0.2281]], "relaxed_in": "r²SCAN+U+rVV10 (U = 1.7 eV on Mn)", "starting_structure": "a calculated one from the Alexandria database"}, "values": {"sites": {"Li": {"Vzz_1e21_V_per_m2": 0.107, "asymmetry": 0.91, "isotope": "7Li", "quadrupole_coupling_size_MHz": 0.104, "highest_NQR_line_MHz": 0.059}, "Mn": {"Vzz_1e21_V_per_m2": -3.35, "asymmetry": 0.83, "isotope": "55Mn", "quadrupole_coupling_size_MHz": 26.7, "highest_NQR_line_MHz": 7.27}, "Cl1": {"Vzz_1e21_V_per_m2": 23.7, "asymmetry": 0.11, "Vzz_axis": "towards a neighbouring Mn", "isotope": "35Cl", "quadrupole_coupling_size_MHz": 46.8, "highest_NQR_line_MHz": 23.4}, "Cl2": {"Vzz_1e21_V_per_m2": -8.37, "asymmetry": 0.27, "Vzz_axis": "along b", "isotope": "35Cl", "quadrupole_coupling_size_MHz": 16.5, "highest_NQR_line_MHz": 8.37}, "Cl3": {"Vzz_1e21_V_per_m2": 9.92, "asymmetry": 0.21, "Vzz_axis": "towards a neighbouring Mn", "isotope": "35Cl", "quadrupole_coupling_size_MHz": 19.6, "highest_NQR_line_MHz": 9.87}}}, "ground_state": {"method": "r²SCAN+U+rVV10", "program": "dft", "energy_above_hull_meV_per_atom": 90, "magnetic_order": "antiferromagnetic"}, "notes_on_the_results": {"notes": ["By Löwdin's projections, Cl1's p orbital along the axis of Vzz holds 1.61 electrons, and the two across it 1.95 each on average; Cl2's p orbital along the axis of Vzz holds 1.94 electrons, and the two across it 1.82 each on average; Cl3's p orbital along the axis of Vzz holds 1.77 electrons, and the two across it 1.94 each on average. These counts move charge from anions to cations, so they compare only between sites with like neighbours, and to about 0.03 electron. In our tests such counts followed large changes of a gradient, but not always those of about 10%.", "Where the asymmetry is near 1, Vzz's sign and axis say little."]}, "run_times": {"this_property": ["r²SCAN+U+rVV10 single point with electric field gradients (44 atoms, 48 k-points, spin-polarised): 1.9 min on 16 vCPUs (Intel Xeon).", "r²SCAN+U+rVV10 single point (44 atoms, 48 k-points, spin-polarised): 2.2 min on 16 vCPUs (Intel Xeon).", "Together these used 66 vCPU-minutes."]}}